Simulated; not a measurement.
{"formula": "Cs3ZnBr5", "space_group": "I4/mcm", "property": "effective masses", "method": {"name": "r²SCAN+rVV10 without spin–orbit coupling or phonons, as the bare bands' conductivity masses, averaged over each edge's carriers at 300 K", "program": "The DFT code and BoltzTraP2 26.3.1", "known_error": "We have no test on bands as narrow as its holes', whose masses depend strongly on the functional, and whose real carriers often hop as small polarons, while in our tests the electrons' masses of 12 semiconductors were 8% off HSE06's."}, "notes": ["A carrier's mass is the harmonic mean over directions.", "The distance to the next band is the least at one k-point, among the states within 0.1 eV of the edge.", "Coordinates of k are in the reciprocal axes of the conventional cell.", "The remaining notes are on the crystal's structure and ground state.", "The gap of a halide in r²SCAN+rVV10 is typically 25 to 35% too narrow, by our tests."], "values": {"electron_mass_mₑ": 0.42, "electron_masses_by_direction_mₑ": {"in the ab plane": 0.44, "along c": 0.39}, "electron_density_of_states_mass_mₑ": 0.41, "effective_density_of_conduction_states_at_300_K_per_cm3": 6.5e+18, "conduction_bottom_at": "Γ", "distance_to_the_next_conduction_band_eV": 0.87, "hole_mass_mₑ": 4.6, "hole_masses_by_direction_mₑ": {"in the ab plane": 3.8, "along c": 8.1}, "hole_density_of_states_mass_mₑ": 11, "effective_density_of_valence_states_at_300_K_per_cm3": 9.3e+20, "valence_top_at": "zone-boundary point k = (0, 0, 1)", "distance_to_the_next_valence_band_eV": 0.0}, "structure": {"cell": {"a": 9.485, "c": 15.068}, "sites": [["Cs", "4a", 0, 0, 0.25], ["Cs", "8h", 0.1578, 0.6578, 0], ["Zn", "4b", 0, 0.5, 0.25], ["Br", "4c", 0, 0, 0], ["Br", "16l", 0.145, 0.645, 0.3435]], "relaxed_in": "r²SCAN+rVV10", "starting_structure": "a calculated one from the Materials Project"}, "ground_state": {"method": "r²SCAN+rVV10", "program": "dft", "energy_above_hull_meV_per_atom": 0, "magnetic_order": "none"}, "notes_on_the_results": {"notes": ["The valence band comes within 0.02 eV of its top at Γ too."]}, "run_times": {"this_property": ["r²SCAN+rVV10 single point with band energies, 6 runs (18 atoms, 16 k-points): from 8 s (bands at 12 k-points) to 58 s (bands at 320 k-points) on 16 vCPUs (AMD EPYC), summing to 3.1 min.", "r²SCAN+rVV10 single point with band energies (18 atoms, 16 k-points, bands at 1 k-point): 12 s on 4 vCPUs (AMD EPYC).", "BoltzTraP2, band interpolation and Boltzmann transport (18 atoms, 7 bands, 380 irreducible k-points): 5 s on 4 vCPUs (AMD EPYC).", "Together these used 50 vCPU-minutes."]}}